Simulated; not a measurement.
{"formula": "TaMo2Cr", "space_group": "F-43m", "property": "orbital make-up of the electronic states", "method": {"name": "r²SCAN, with Löwdin's projections of the states", "program": "our DFT code", "known_error": "In our tests on 61 crystals, our DFT code and VASP agreed within 0.05 eV on a centre and 1 point on a share nine times in ten, but another choice of orbitals often changes a share by 10 to 60% of itself, and typically moves a centre by 0.1 eV, or by 0.3 for an early metal's d and 0.7 for a metal's p."}, "notes": ["Our DFT code projects the states on free atoms' orbitals, made orthogonal by Löwdin's method, and our own script averages over energy, so counts and shares are approximate.", "A shell's centre is the mean energy of the middle 80% of its filled states, over all its element's atoms, and its marks are the means around their 10% and 90% points. Its count includes its share of the bonds, so a formally empty shell has one too.", "Energies are from the Fermi level, and states are counted down to −17 eV. A shell may have gaps between its marks, so its centre is a mean and needn't be a level. Weight in a distant band can pull a mark far out, and the centre too.", "Densities of states are of both spins, and are converged to about 5%, except beside narrow peaks and in dips. Those at the Fermi level are averaged over about 0.1 eV, so beside a steep edge they take in its tail.", "The rest of the states lies in shells that aren't named, such as most elements' outer s, or in no orbital, as between the atoms. Most metals' empty p shells aren't projected on, so their neighbours' counts and shares take in part of that weight.", "These states are calculated without spin–orbit coupling, which would split Ta 5d.", "The remaining notes are on the crystal's structure and ground state.", "r²SCAN puts the magnetic metals Cr, Fe and Co too low in energy beside many of their compounds, so one that has been made can seem unstable, most of all where that element is among its competing phases."], "caution": "The crystal's structure or ground state is in some doubt; see the notes after the results.", "values": {"filled_shells": {"Ta 5d": {"electrons_per_atom": 3.9, "centre_eV": -2.38, "lower_mark_eV": -4.3, "upper_mark_eV": -0.7}, "Mo 4d": {"electrons_per_atom": 5.2, "centre_eV": -2.57, "lower_mark_eV": -4.4, "upper_mark_eV": -0.9}, "Cr 3d": {"electrons_per_atom": 5.1, "centre_eV": -1.65, "lower_mark_eV": -3.7, "upper_mark_eV": -0.5}}, "states_at_the_fermi_level_per_eV_per_atom": 0.59, "mean_states_per_eV_per_atom_in_ranges_from_the_fermi_level": {"−1.5 to 0 eV": 1.22, "−0.3 to 0 eV": 0.6, "0 to 0.3 eV": 0.53, "0 to 1.5 eV": 0.7}, "shares_at_the_fermi_level_percent": {"Cr 3d": 40, "Mo 4d": 35, "Ta 5d": 10, "the rest": 15}, "states_at_the_fermi_level_per_eV_per_atom_of_its_element": {"Ta 5d": 0.23, "Mo 4d": 0.42, "Cr 3d": 0.95}}, "structure": {"cell": {"a": 6.234}, "sites": [["Ta", "4a", 0, 0, 0], ["Mo", "4b", 0.5, 0.5, 0.5], ["Mo", "4c", 0.25, 0.25, 0.25], ["Cr", "4d", 0.75, 0.75, 0.75]], "relaxed_in": "r²SCAN", "starting_structure": "a calculated one from the Open Quantum Materials Database"}, "ground_state": {"method": "r²SCAN", "program": "our DFT code", "energy_above_hull_meV_per_atom": 169, "magnetic_order": "ferromagnetic", "kind_of_order_is_decided_in_this_method": false}, "notes_on_the_results": {"notes": ["Within 1.5 eV of the Fermi level the density of states, per eV and atom and averaged over about 0.1 eV, is highest (1.80) at −1.15 eV. It stays above half of that from −2.78 to −0.53 eV, which reaches beyond those 1.5 eV. Within 1.5 eV of the Fermi level it is lowest (0.39) at +0.35 eV.", "The remaining notes are on the crystal's structure and ground state.", "The magnetic order is undecided, since the lowest states are too close to rank with confidence. DFT often gives a metal weak moments that the real one lacks, so this one's may not be real."]}, "run_times": {"this_property": ["Our DFT code, r²SCAN single point with density of states, 2 runs (4 atoms, 18×18×18 k-mesh for the density of states, spin-polarised): 40 s (10×10×10 k-mesh) and 83 s (15×15×15 k-mesh) on 4 vCPUs (AMD EPYC)."]}}